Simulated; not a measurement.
{"formula": "Rb2BiInTe4", "space_group": "I-42m", "property": "spin–orbit splittings at the band edges", "method": {"name": "r²SCAN with spin–orbit coupling", "program": "dft", "known_error": "In our tests on 11 semiconductors with no atom heavier than tellurium, r²SCAN's split-off energies were typically 5% under the measured ones (in Carrier and Wei, arXiv:cond-mat/0403409), while its gaps are usually too narrow, and its spin splittings have had only one test against measurement (Sakano et al., arXiv:1205.3005)."}, "notes": ["The bands, and so the gap, were made self-consistent with spin–orbit coupling, with no atom moved.", "Coordinates of k are in the reciprocal axes of the conventional cell.", "The remaining notes are on the crystal's structure and ground state.", "Without spin–orbit coupling, the gap in r²SCAN+rVV10 of a compound of Pb, Bi or Po can be far wider than the real one, as it is in PbTe and Bi₂Te₃.", "With spin–orbit coupling a gap in r²SCAN+rVV10 is usually too narrow, so it needn't be nearer the real one than the gap without."], "caution": "Some of these results are doubtful; see the notes after them.", "structure": {"cell": {"a": 8.82, "c": 7.652}, "sites": [["Rb", "4c", 0, 0.5, 0], ["Bi", "2a", 0, 0, 0], ["In", "2b", 0, 0, 0.5], ["Te", "8i", 0.1787, 0.1787, 0.2698]], "relaxed_in": "r²SCAN+rVV10", "starting_structure": "a calculated one from the Alexandria database"}, "values": {"r²SCAN_gap_without_the_coupling_eV": 0.87, "r²SCAN_gap_with_the_coupling_eV": 0.44, "valence_top_at": "near k = (0.02, 0, 0.19)", "conduction_bottom_at": "near k = (0.21, 0, 0.69)", "valence_spin_splitting_meV": 2, "conduction_spin_splitting_meV": 300}, "ground_state": {"method": "r²SCAN+rVV10", "program": "dft", "energy_above_hull_meV_per_atom": 51, "magnetic_order": "none"}, "notes_on_the_results": {"notes": ["In so narrow a gap the coupling may have inverted the bands, which this calculation doesn't check.", "Without the coupling, the conduction edge at the zone-boundary point k = (0.5, 0, 0.5) has three levels within 1.25 eV. With it, the second pair of levels there lies 1.07 eV higher than the first, and the third 1.56 eV higher. The closest fit to one threefold level has a split-off energy of 839 meV. That doesn't count as a value, since levels so far apart may be unrelated, and fit by chance.", "Without the coupling, the valence edge isn't a threefold level that lies clear of the other bands, so it gets no split-off energy.", "Spins at the valence edge: the band's two branches lie 2.0 meV apart. The edge lies 0.155 Å⁻¹ from Γ, where time reversal makes them meet, and 199 meV higher than the band there. That is more than the splitting, so the edge has been moved by something else, and no linear coefficient describes it. Close to Γ the band's branches part by 2αk, with α of 0.21 eV Å across [0 0 1] and next to nothing along it, which doesn't count as the edge's.", "Spins at the conduction edge: the band's two branches lie 301 meV apart. The edge is a valley away from the k-points at which time reversal makes them meet, so it has no linear coefficient. Of such points the band comes nearest to the edge at the zone-boundary point k = (0.5, 0, 0.5), 174 meV higher, near which its branches part by 2αk, with α of 1.34 eV Å roughly along [0 0 1] and next to nothing across it."]}, "run_times": {"this_property": ["r²SCAN single point, 2 runs (8 atoms): 9 s (32 k-points) and 12 s (5×5×5 k-mesh) on 4 vCPUs (Intel Xeon).", "r²SCAN single point with band energies, 3 runs (8 atoms, 32 k-points): from 23 s (bands at 38 k-points) to 32 s (bands at 53 k-points) on 4 vCPUs (Intel Xeon), summing to 80 s.", "r²SCAN+SOC single point with band energies (8 atoms, 32 k-points, with a search for the band edges over many further k-points): 29 s on 16 vCPUs (Intel Xeon).", "Together these used 14 vCPU-minutes."]}}